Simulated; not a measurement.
{"formula": "Co2Ir", "space_group": "P6/mmm", "property": "relaxed structure and formation energy", "method": {"name": "r²SCAN", "program": "dft", "known_error": "On magnetic metals in our tests, it missed measured formation enthalpies by 0.08 eV per atom and volumes by 2% on average. Its competing phases and elements may have used any of our builds. Put on one zero, their energies agreed within 0.13 meV per atom in nine of ten, but about one magnetic run in fifty ended in another state."}, "notes": ["A learned potential took the relaxation's first steps, and DFT finished it. No distortion of lower symmetry was looked for, except any that an order of spins or orbitals brings, so the crystal may be unstable against one.", "The values with spin–orbit coupling rest on a further run, with no atom moved and the spins started along c. All the others leave it out.", "The hull is built from a list of measured and predicted phases of these elements, in the same method. Most of those were relaxed by a learned potential and then loosely by DFT, which in a few left the potential's cell as it was.", "In our tests the cohesive energies of 22 transition metals missed by 0.4 eV per atom on average, and a compound carries its elements' errors in proportion.", "The states at the Fermi level are averaged over about 0.1 eV.", "The formation energy is relative to ferromagnetic fcc Co (lower in r²SCAN than its usual form) and fcc Ir.", "r²SCAN puts the magnetic metals Cr, Fe and Co too low in energy beside many of their compounds, so one that has been made can seem unstable, most of all where that element is among its competing phases. In our tests, the formation energies of CoSb, Co₂P, Zr₂Co, HfCo₂, FeGe, FeSi and Cr₃Si lay about 0.1 to 0.2 eV per atom above measured ones, but those of Pt's alloys with Cr or Fe (CrPt₃, FePt, FePt₃ and Fe₃Pt) lay about as far below.", "The magnetic orders were compared without spin–orbit coupling, which is strong on Ir, and can change which is lowest.", "r²SCAN can give a metal moments that are too large, or that the real one lacks, and can choose the wrong order."], "caution": "Some of these results are doubtful; see the notes after them.", "structure": {"cell": {"a": 4.048, "c": 2.585}, "sites": [["Co", "2c", "1/3", "2/3", 0], ["Ir", "1b", 0, 0, 0.5]], "relaxed_in": "r²SCAN", "before_relaxation": {"source": "a calculated one from the Alexandria database", "space_group": "P6/mmm", "cell": {"a": 4.074, "c": 2.594}, "sites": [["Co", "2c", "1/3", "2/3", 0], ["Ir", "1b", 0, 0, 0.5]]}}, "values": {"formation_energy_eV_per_atom": 0.044, "energy_above_hull_meV_per_atom": 44, "cohesive_energy_eV_per_atom": 5.48, "band_gap_eV": 0.0, "states_at_fermi_level_per_eV_per_atom": 0.61, "unenhanced_sommerfeld_coefficient_mJ_per_K2_per_mol_of_atoms": 1.43, "density_g_per_cm3": 14.03, "volume_Å3_per_atom": 12.23, "magnetic_order": "ferromagnetic", "kind_of_order_is_decided_in_this_method": true, "net_moment_μB_per_formula_unit": 4.68, "formation_energy_with_spin_orbit_eV_per_atom": 0.044, "band_gap_with_spin_orbit_eV": 0.0, "states_at_fermi_level_with_spin_orbit_per_eV_per_atom": 0.74, "dimensions_of_bonding": 3, "is_polar": false, "nearest_neighbours_Å": {"Co–Co": 2.34, "Ir–Ir": 2.59}, "neighbours": {"Co": "5 Co (3 at 2.34 and 2 at 2.59 Å) and 6 Ir at 2.67 Å", "Ir": "2 Ir at 2.59 Å and 12 Co at 2.67 Å"}, "lowest_mixture_of_other_formulas": [{"formula": "Co", "share_of_atoms": 0.667}, {"formula": "Ir", "share_of_atoms": 0.333}], "energy_above_that_mixture_meV_per_atom": 44}, "notes_on_the_results": {"notes": ["Another structure of this formula, one from Alexandria in space group Cm, lies 22 meV per atom below the crystal. That structure has a formation energy of 0.022 eV per atom and 12.2 Å³ per atom, and is listed with 6 atoms in its primitive cell. On its own mesh of k-points, that structure's gap is zero in r²SCAN."]}, "run_times": {"relaxation_and_ground_state": ["The learned potential PET-OMat, first guess at the structure, which DFT may not use (3 atoms): 8 s on 4 vCPUs (AMD EPYC).", "r²SCAN single point, 13 runs: from 6 s (3 atoms, 324 k-points, spin-polarised) to 27 s (6 atoms, 700 k-points, spin-polarised, light settings) on 4 vCPUs (Intel Xeon), summing to 3.4 min.", "r²SCAN relaxation, 2 runs (spin-polarised, 6 steps): 17 s (3 atoms, 1,134 k-points) and 22 s (6 atoms, 567 k-points) on 4 vCPUs (Intel Xeon).", "r²SCAN relaxation, 2 runs (spin-polarised): 11 s (3 atoms, 6,656 k-points, 5 steps) and 18 s (6 atoms, 504 k-points, 6 steps) on 16 vCPUs (Intel Xeon).", "r²SCAN single point (3 atoms, 1,134 k-points, spin-polarised, light settings): 24 s on 4 vCPUs (Intel Xeon).", "r²SCAN single point with band energies (3 atoms, 6,656 k-points, bands at 408 k-points, spin-polarised): 35 s on 4 vCPUs (Intel Xeon).", "r²SCAN single point with density of states (3 atoms, 4,312 k-points, spin-polarised): 22 s on 4 vCPUs (Intel Xeon).", "r²SCAN+SOC single point with density of states (3 atoms, 4,312 k-points): 35 s on 16 vCPUs (Intel Xeon).", "Together these used 39 vCPU-minutes."]}}